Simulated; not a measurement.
{"formula": "K3B6O10Br", "space_group": "R3m", "property": "phonon spectrum", "method": {"name": "harmonic phonons by finite displacements in r²SCAN", "program": "The DFT code for the forces and phonopy 4.13 for the interpolation, with our own scripts for the force constants and sums", "known_error": "In our tests of r²SCAN on insulators without moments, the highest optical frequency at Γ, without any longitudinal shift, was typically 1.3% from the measured one (91 crystals) and the entropy at 298 K 1.2% (62), with nine in ten within about 6 and 4%, but one soft polar mode was 30% too low."}, "notes": ["The force constants are from frozen waves at 4 distinct wavevectors, on a superlattice that is at least 13 Å across.", "The LO–TO splitting is from Born charges and ε∞ found by perturbation theory with r²SCAN.", "The optical frequencies at Γ are without the shift of the longitudinal modes.", "The sums over the modes are given whether or not the crystal survives to each temperature, and leave out anharmonicity and thermal expansion.", "An instability between the calculated wavevectors could be missed, as could a weak one to a uniform strain.", "The Debye temperature is that of a Debye spectrum with the same mean frequency, and can lie far from the usual one, which rests on the sound waves.", "The dispersion's lines are in the reciprocal axes of the conventional cell, and run from Γ up to the wave that doubles the primitive cell. A point with * is interpolated, which is least sure for the lowest branches, and can make a real mode imaginary. At ζ = 0 the longitudinal modes have their shift for that direction.", "Wavevectors q are in the reciprocal axes of the conventional cell. After ≡ comes the shortest equivalent one.", "The remaining notes are on the crystal's structure and ground state.", "The gap in r²SCAN is typically 20 to 30% too narrow, by our tests."], "values": {"has_imaginary_modes": false, "highest_frequency_cm-1": 1461, "optical_frequencies_at_gamma_cm-1": [58, 66, 66, 95, 110, 113, 113, 123, 123, 133, 133, 152, 156, 168, 168, 244, 244, 309, 314, 347, 347, 392, 392, 426, 484, 493, 493, 557, 568, 599, 599, 630, 681, 681, 716, 731, 731, 798, 798, 825, 825, 865, 865, 953, 973, 993, 993, 1004, 1157, 1180, 1180, 1324, 1324, 1326, 1337, 1430, 1430], "highest_longitudinal_frequency_at_gamma_cm-1": 1436, "frequencies_at_zone_boundary_cm-1": {"q = (1/2, 0, 1/2)": [49, 54, 58, 60, 80, 92, 110, 112, 124, 125, 134, 139, 141, 148, 162, 166, 169, 178, 218, 224, 298, 316, 347, 348, 387, 425, 426, 439, 487, 519, 554, 580, 583, 594, 621, 675, 677, 719, 732, 732, 787, 798, 827, 835, 861, 938, 964, 974, 982, 993, 1055, 1136, 1177, 1198, 1329, 1330, 1333, 1390, 1430, 1434], "q = (0, 1/2, 1) ≡ (1/2, 1/2, 0)": [54, 70, 74, 86, 99, 100, 105, 113, 122, 132, 135, 140, 145, 153, 162, 162, 175, 188, 230, 256, 273, 319, 327, 365, 382, 390, 446, 454, 477, 502, 558, 565, 577, 610, 634, 640, 682, 726, 734, 734, 776, 793, 826, 827, 896, 950, 952, 973, 988, 997, 1060, 1142, 1169, 1189, 1316, 1328, 1333, 1416, 1432, 1435], "q = (0, 0, 3/2) ≡ (0, 1, 1/2)": [70, 72, 79, 79, 84, 84, 102, 102, 129, 137, 137, 145, 151, 162, 162, 193, 193, 196, 214, 282, 282, 338, 338, 367, 367, 386, 417, 417, 495, 495, 562, 562, 578, 625, 629, 629, 675, 729, 729, 745, 777, 777, 820, 820, 917, 957, 957, 971, 999, 999, 1051, 1168, 1168, 1173, 1317, 1317, 1319, 1417, 1417, 1461]}, "dispersion_cm-1": {"(ζ, 0, 0)": {"ζ = 0": [0, 0, 0, 58, 66, 66, 95, 110, 113, 113, 123, 126, 133, 139, 152, 156, 168, 185, 244, 244, 309, 314, 347, 349, 392, 393, 426, 484, 493, 494, 557, 568, 599, 601, 630, 681, 686, 716, 731, 740, 798, 798, 825, 832, 865, 891, 953, 973, 993, 1004, 1038, 1157, 1180, 1195, 1324, 1326, 1337, 1402, 1430, 1436], "ζ = 3/4*": [61, 67, 78, 88, 88, 105, 106, 112, 120, 129, 131, 142, 144, 162, 164, 168, 175, 183, 233, 250, 273, 312, 337, 359, 369, 403, 446, 454, 488, 490, 553, 560, 585, 610, 638, 659, 666, 727, 729, 737, 781, 783, 818, 830, 925, 931, 952, 972, 990, 996, 1056, 1147, 1171, 1183, 1322, 1324, 1330, 1419, 1425, 1439], "ζ = 3/2": [54, 70, 74, 86, 99, 100, 105, 113, 122, 132, 135, 140, 145, 153, 162, 162, 175, 188, 230, 256, 273, 319, 327, 365, 382, 390, 446, 454, 477, 502, 558, 565, 577, 610, 634, 640, 682, 726, 734, 734, 776, 793, 826, 827, 896, 950, 952, 973, 988, 997, 1060, 1142, 1169, 1189, 1316, 1328, 1333, 1416, 1432, 1435]}, "(ζ, ζ, 0)": {"ζ = 0": [0, 0, 0, 58, 66, 66, 95, 110, 113, 113, 123, 126, 133, 139, 152, 156, 168, 185, 244, 244, 309, 314, 347, 349, 392, 393, 426, 484, 493, 494, 557, 568, 599, 601, 630, 681, 686, 716, 731, 740, 798, 798, 825, 832, 865, 891, 953, 973, 993, 1004, 1038, 1157, 1180, 1195, 1324, 1326, 1337, 1402, 1430, 1436], "ζ = 1/3*": [50, 65, 72, 79, 91, 103, 105, 112, 120, 129, 130, 137, 142, 155, 158, 160, 166, 181, 224, 244, 287, 312, 348, 364, 373, 392, 443, 464, 486, 502, 544, 574, 578, 606, 630, 657, 682, 724, 730, 736, 781, 793, 822, 835, 892, 924, 956, 974, 987, 997, 1067, 1136, 1174, 1191, 1319, 1327, 1334, 1413, 1433, 1434], "ζ = 1/2": [54, 70, 74, 86, 99, 100, 105, 113, 122, 132, 135, 140, 145, 153, 162, 162, 175, 188, 230, 256, 273, 319, 327, 365, 382, 390, 446, 454, 477, 502, 558, 565, 577, 610, 634, 640, 682, 726, 734, 734, 776, 793, 826, 827, 896, 950, 952, 973, 988, 997, 1060, 1142, 1169, 1189, 1316, 1328, 1333, 1416, 1432, 1435]}, "(0, 0, ζ)": {"ζ = 0": [0, 0, 0, 58, 66, 66, 95, 113, 113, 119, 123, 123, 133, 133, 156, 168, 168, 172, 244, 244, 310, 314, 347, 347, 392, 392, 426, 484, 493, 493, 557, 569, 599, 599, 637, 681, 681, 716, 731, 731, 798, 798, 825, 825, 865, 865, 973, 993, 993, 1003, 1077, 1161, 1180, 1180, 1324, 1324, 1337, 1349, 1430, 1430], "ζ = 3/4*": [63, 66, 66, 92, 103, 103, 110, 110, 119, 119, 126, 136, 145, 160, 160, 161, 183, 183, 233, 233, 275, 328, 328, 331, 380, 433, 438, 438, 497, 497, 559, 559, 594, 600, 644, 664, 664, 728, 728, 729, 784, 784, 822, 822, 922, 922, 971, 977, 992, 992, 1044, 1160, 1171, 1171, 1326, 1326, 1330, 1414, 1425, 1425], "ζ = 3/2": [70, 72, 79, 79, 84, 84, 102, 102, 129, 137, 137, 145, 151, 162, 162, 193, 193, 196, 214, 282, 282, 338, 338, 367, 367, 386, 417, 417, 495, 495, 562, 562, 578, 625, 629, 629, 675, 729, 729, 745, 777, 777, 820, 820, 917, 957, 957, 971, 999, 999, 1051, 1168, 1168, 1173, 1317, 1317, 1319, 1417, 1417, 1461]}}, "density_of_states": {"bin_width_cm-1": 100, "percent_of_modes": [9, 21, 5, 8, 6, 7, 6, 8, 5, 9, 2, 5, 0, 5, 5]}, "mean_frequency_cm-1": 581, "mean_frequency_by_element_cm-1": {"K": 132, "B": 889, "O": 580, "Br": 76}, "debye_temperature_of_the_mean_frequency_K": 1114, "widest_gap_cm-1": 118, "branch_groups": [{"branches": 18, "range_cm-1": [0, 196], "kinetic_energy_percent": {"K": 49, "O": 28, "Br": 17}}, {"branches": 12, "range_cm-1": [205, 519], "kinetic_energy_percent": {"O": 84, "B": 15}}, {"branches": 7, "range_cm-1": [543, 686], "kinetic_energy_percent": {"O": 66, "B": 34}}, {"branches": 3, "range_cm-1": [716, 747], "kinetic_energy_percent": {"B": 67, "O": 33}}, {"branches": 2, "range_cm-1": [776, 798], "kinetic_energy_percent": {"O": 88, "B": 12}}, {"branches": 2, "range_cm-1": [817, 843], "kinetic_energy_percent": {"O": 52, "B": 48}}, {"branches": 6, "range_cm-1": [861, 1004], "kinetic_energy_percent": {"B": 53, "O": 47}}, {"branches": 1, "range_cm-1": [1038, 1077], "kinetic_energy_percent": {"B": 77, "O": 23}}, {"branches": 3, "range_cm-1": [1135, 1198], "kinetic_energy_percent": {"O": 58, "B": 42}}, {"branches": 3, "range_cm-1": [1316, 1337], "kinetic_energy_percent": {"B": 77, "O": 23}}, {"branches": 3, "range_cm-1": [1349, 1461], "kinetic_energy_percent": {"B": 67, "O": 33}}], "zero_point_energy_meV_per_atom": 108.0, "vibrational_free_energy_meV_per_atom": {"50 K": 108, "100 K": 106, "200 K": 97, "298 K": 83, "600 K": 12, "1000 K": -131}, "vibrational_entropy_J_per_K_mol_atoms": {"50 K": 1.6, "100 K": 5.1, "200 K": 11.2, "298 K": 16.3, "600 K": 28.5, "1000 K": 39.7}, "isochoric_heat_capacity_J_per_K_mol_atoms": {"50 K": 3.3, "100 K": 6.7, "200 K": 11.1, "298 K": 14.5, "600 K": 20.4, "1000 K": 23.0}, "isochoric_specific_heat_at_298_K_J_per_g_K": 0.686, "mean_on_site_force_constant_N_per_m": {"K": 44, "B": 593, "O": 439, "Br": 30}, "rms_displacement_along_one_axis_at_298_K_Å": {"K": 0.123, "B": 0.082, "O": 0.097, "Br": 0.141}, "rms_displacement_along_one_axis_at_0_K_Å": {"K": 0.06, "B": 0.052, "O": 0.057, "Br": 0.055}, "rms_displacement_by_axis_at_298_K_Å": {"K": {"c": 0.13, "perpendicular to c": 0.119}, "B": {"c": 0.092, "perpendicular to c": 0.076}, "O": {"c": 0.116, "perpendicular to c": 0.086}, "Br": {"c": 0.156, "perpendicular to c": 0.134}}}, "structure": {"cell": {"a": 10.114, "c": 8.859}, "sites": [["K", "9b", 0.1527, 0.8473, 0], ["B", "9b", 0.1501, 0.8499, 0.5538], ["B", "9b", 0.2461, 0.7539, 0.3359], ["O", "3a", 0, 0, 0.6624], ["O", "9b", 0.2222, 0.7778, 0.4928], ["O", "18c", 0.1002, 0.4328, 0.2572], ["Br", "3a", 0, 0, 0.2205]], "relaxed_in": "r²SCAN", "starting_structure": "a measured one from the Crystallography Open Database"}, "ground_state": {"method": "r²SCAN", "program": "dft", "energy_above_hull_meV_per_atom": 0, "magnetic_order": "none"}, "notes_on_the_results": {"notes": ["The zone's boundary is listed only where a wave doubles the cell. The softest mode there has 63% of its kinetic energy on Br and 26% on K. Br moves furthest."]}, "run_times": {"this_property": ["r²SCAN single point (20 atoms, 4×4×4 k-mesh): 17 s on 4 vCPUs (AMD EPYC).", "r²SCAN single point, 105 runs: from 6 s (20 atoms, 4×4×4 k-mesh) to 21 s (40 atoms, 32 k-points) on 16 vCPUs, summing to 23 min.", "r²SCAN DFPT permittivity and Born charges with their ground state (20 atoms, 54 k-points, further k-points of its own for the field's response): 7 s on 16 vCPUs (AMD EPYC).", "phonopy, phonon spectrum and thermal properties from given force constants (20 atoms): 6 s on 4 vCPUs (Intel Xeon).", "phonopy, phonon density of states from given force constants (20 atoms): 2 s on 4 vCPUs (Intel Xeon).", "phonopy, phonon dispersion from given force constants (20 atoms): 2 s on 4 vCPUs (Intel Xeon).", "Together these used 6.3 vCPU-hours."]}}